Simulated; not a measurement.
{"material": "amorphous SiO₂/largely crystalline HfO₂ with an oxide layer of 50% Eu and 50% Zr", "family": "dipole layers between amorphous silica and largely crystalline hafnia", "design": {"dopant": "Zr", "codopant": "Eu", "share": 50}, "added_cations_1e14_per_cm2": {"Eu": 3.63, "Zr": 3.63}, "method": "Learned potentials made this structure. NEP89 quenched the two films, and PET-MAD relaxed them, and then, with every mass set to 25 u, melted the middle of the stack at 5000 K, held it at 3200 K for 4.5 ps, cooled it to 1400 K in 9 ps and then to 100 K, and relaxed it. r²SCAN in VASP at 420 eV (PAW, Γ point, dipole correction) then relaxed it for up to 12 steps, towards 0.12 eV/Å. Atoms tagged 0 stayed where the potentials put them, and those tagged 2 moved as one body. A threshold shift is the vacuum step of a blank, which is the same stack with a layer of HfO₂, less this stack's. The learned potential is poor for open 4f shells, so it melted Y in place of Eu, and only the DFT relaxation tells the two apart. There Eu is trivalent, with its 4f electrons held in the core, so their levels are left out of the gap. Our DFT code has no PAW file of Eu, Gd or Yb with 4f in the core, so VASP calculated these cells. The undoped ones are our DFT code's.", "check_against_measurements": "This method missed its check: for six elements, differences between mean shifts were 0.32 V off, where 0.25 was allowed and predicting no change gives 0.44. That supports a large change's direction, and not its size. The other quantities are unchecked. No measured shift was compared for Eu. No measured shift was compared for Zr.", "limits": "There is no silicon channel, gate metal or fixed charge, and the layer was put at the interface by hand. The potentials have no explicit long-range electrostatics. PET-MAD's energies favour large dipoles more than r²SCAN's do, so it probably exaggerates differences between layers. The slab's free faces can set its gap. The melt's height is fixed by an assumed volume for each oxide, which the added thickness mostly repeats.", "note": "This is one small glass. Its step scatters from glass to glass by 0.6 to 1.2 V, depending on the layer, so only the mean of many is a prediction. A state's shares are of its weight inside VASP's PAW spheres, and another division would give other shares.", "zero_of_the_shifts": "The blank only adds HfO₂ to HfO₂, which should shift nothing, yet its vacuum step lies 0.26 ± 0.05 V from that of the stack with no layer, for an unknown cause. So the zero of these shifts is unsure by about that much, and those from the blank were mostly more negative than the measured ones.", "threshold_shift_of_all_cells_V": {"mean": -0.274, "standard_error": 0.07, "cells": 127, "mean_from_the_stack_with_no_layer": -0.013}, "r2SCAN": {"vacuum_step_hafnia_less_silica_eV": -2.351, "slab_gap_eV": 3.145, "highest_filled_state_shares": {"O": 0.97, "Si": 0.0, "Hf": 0.0, "Eu": 0.02, "Zr": 0.01}, "lowest_empty_state_shares": {"O": 0.13, "Si": 0.0, "Hf": 0.82, "Eu": 0.04, "Zr": 0.0}, "threshold_shift_V": 1.555, "largest_force_left_eV_per_angstrom": 0.238, "dopants": {"Eu": {"effective_coordination_number": 5.2, "oxygen_bond_angstrom": 2.279, "share_of_its_oxygens_on_Si": 0.32, "share_of_its_oxygens_on_Hf": 0.63}, "Zr": {"effective_coordination_number": 4.8, "oxygen_bond_angstrom": 2.045, "share_of_its_oxygens_on_Si": 0.41, "share_of_its_oxygens_on_Hf": 0.41}}, "Si_O_Si_bridges": 41, "oxygens_on_one_Si": 14, "O_O_bonds": 0}, "structure_from_the_learned_potentials": {"cell_angstrom": [10.5, 10.5, 29.0], "elements": "O Si O O Si O O O Si O O O Si Si O O Si O O Si Si Si O O O O O O O Si Si O O Si O Si Si O Si O O O O O O O Si O O Si O Si O Si O Si O O O Si O O O Si O O Si Si O O O O O O Hf O O Hf O Hf O Hf O O Hf O O O O O O Hf O O Hf Hf O O Hf O Hf O O O O O O Hf Hf Hf O Hf O Hf Hf O Hf O O O O Hf O O O Hf Hf O O Hf O O O Hf O O Hf O O O Hf O O O O O O Eu Eu Zr O Zr O O Zr O O O Eu O Zr O O O Eu O", "tags": "1110100111100111100000000110110111001101000010001111101001101001000010112221222212112121221121211111221121111122211211221122122112221211122212211111111111111111111111", "positions_angstrom": [[9.739, 7.476, 12.012], [0.216, 8.308, 11.033], [5.954, 6.118, 9.046], [5.727, 4.44, 7.221], [2.56, 9.562, 12.658], [9.86, 3.636, 5.821], [4.069, 10.345, 7.559], [7.376, 8.077, 10.284], [0.209, 2.946, 13.658], [6.848, 3.731, 9.53], [9.245, 8.242, 14.448], [3.89, 1.062, 5.217], [5.192, 7.603, 6.005], [3.888, 1.381, 10.928], [1.001, 4.652, 9.85], [3.172, 5.839, 9.095], [1.561, 6.034, 9.208], [2.062, 2.992, 5.57], [9.553, 6.292, 5.979], [6.739, 4.906, 8.378], [4.602, 10.347, 6.014], [10.162, 10.208, 6.447], [0.714, 2.523, 7.757], [4.682, 3.587, 5.133], [3.867, 2.398, 7.476], [6.369, 4.078, 13.813], [9.71, 9.278, 10.183], [0.279, 1.008, 5.649], [8.788, 2.113, 8.835], [8.483, 8.627, 9.294], [3.622, 2.554, 5.856], [1.114, 7.282, 10.155], [2.389, 0.897, 16.584], [6.803, 5.592, 14.305], [6.201, 0.14, 6.182], [4.479, 6.776, 8.849], [8.56, 7.837, 13.074], [0.442, 1.984, 10.225], [4.22, 1.172, 8.501], [2.982, 1.474, 9.585], [7.399, 4.626, 5.245], [4.439, 8.884, 5.307], [8.222, 4.952, 7.692], [5.248, 6.187, 5.21], [5.213, 0.906, 9.858], [1.017, 6.368, 7.686], [5.783, 4.693, 5.628], [9.318, 7.638, 8.314], [7.65, 9.203, 12.635], [0.26, 3.544, 10.765], [2.106, 10.199, 14.093], [1.513, 0.733, 15.206], [2.52, 2.546, 18.789], [8.778, 4.847, 6.145], [3.589, 0.022, 11.78], [7.301, 9.563, 6.684], [8.658, 9.953, 5.906], [0.821, 3.514, 12.27], [7.638, 6.483, 13.226], [10.303, 7.266, 7.07], [7.709, 1.677, 11.221], [10.142, 0.188, 8.001], [4.367, 7.405, 7.375], [8.065, 2.813, 10.122], [7.586, 9.566, 8.287], [0.325, 8.695, 6.416], [10.347, 1.604, 8.768], [0.586, 2.57, 6.141], [9.164, 3.846, 10.77], [6.732, 8.081, 6.282], [1.214, 9.308, 11.823], [4.443, 7.981, 9.92], [8.844, 9.555, 21.853], [5.344, 6.832, 22.052], [1.845, 8.306, 23.438], [7.073, 0.335, 20.214], [3.586, 1.911, 23.862], [0.091, 0.47, 22.332], [5.338, 4.303, 21.855], [0.091, 5.719, 22.339], [7.592, 5.466, 15.743], [5.347, 8.306, 23.442], [3.599, 5.191, 20.147], [5.418, 6.374, 14.523], [7.092, 0.468, 22.339], [7.501, 0.292, 15.072], [7.09, 1.908, 23.867], [8.508, 2.974, 17.812], [0.094, 9.602, 23.805], [1.842, 6.832, 22.05], [5.536, 0.268, 17.969], [8.826, 4.141, 19.747], [1.841, 1.582, 22.046], [0.056, 5.475, 20.22], [8.838, 3.055, 23.443], [3.43, 6.6, 18.39], [7.162, 2.987, 20.077], [3.5, 8.277, 12.851], [7.101, 1.653, 18.588], [4.022, 2.598, 11.952], [1.839, 3.054, 23.439], [7.098, 9.602, 23.815], [4.274, 8.988, 15.432], [9.184, 8.147, 17.971], [3.594, 7.162, 23.862], [10.458, 2.943, 19.774], [0.102, 6.112, 16.501], [5.531, 4.396, 19.721], [1.681, 4.007, 19.786], [3.779, 2.275, 17.181], [0.091, 1.907, 23.863], [3.592, 5.719, 22.337], [8.843, 6.833, 22.051], [1.835, 9.33, 19.825], [3.708, 7.219, 14.576], [8.841, 1.585, 22.05], [0.125, 6.794, 18.548], [0.02, 8.191, 20.123], [3.596, 9.604, 23.813], [0.096, 7.16, 23.866], [2.354, 5.787, 14.157], [8.834, 9.358, 19.637], [5.35, 9.553, 21.857], [5.342, 1.581, 22.053], [7.13, 5.52, 20.196], [8.845, 8.306, 23.44], [7.092, 5.718, 22.34], [1.787, 5.378, 18.318], [7.001, 8.388, 19.501], [3.592, 0.468, 22.336], [7.082, 4.35, 23.816], [1.848, 9.553, 21.852], [5.405, 2.922, 18.296], [5.338, 3.056, 23.441], [3.363, 3.784, 16.091], [0.365, 0.185, 19.834], [5.328, 9.601, 19.728], [8.833, 4.305, 21.858], [7.096, 7.158, 23.867], [1.839, 4.303, 21.856], [1.779, 5.029, 15.844], [0.084, 4.35, 23.812], [3.587, 4.353, 23.813], [6.859, 8.622, 16.572], [1.773, 8.024, 18.293], [3.975, 8.148, 19.54], [5.936, 1.112, 13.113], [0.218, 1.607, 17.95], [8.938, 9.442, 16.107], [5.717, 10.125, 15.922], [10.338, 4.236, 14.581], [4.999, 2.652, 13.766], [8.69, 0.313, 18.166], [3.104, 6.585, 16.441], [7.9, 0.738, 13.036], [9.47, 1.92, 13.493], [0.526, 3.465, 16.905], [4.916, 1.632, 15.547], [7.164, 6.896, 17.805], [1.458, 2.16, 14.398], [9.347, 4.488, 16.395], [5.293, 5.796, 18.231], [3.525, 0.098, 20.211], [8.901, 5.503, 18.24], [5.718, 9.112, 11.034], [0.092, 0.385, 15.905]]}, "structure_after_r2SCAN": {"cell_angstrom": [10.5, 10.5, 29.0], "elements": "O Si O O Si O O O Si O O O Si Si O O Si O O Si Si Si O O O O O O O Si Si O O Si O Si Si O Si O O O O O O O Si O O Si O Si O Si O Si O O O Si O O O Si O O Si Si O O O O O O Hf O O Hf O Hf O Hf O O Hf O O O O O O Hf O O Hf Hf O O Hf O Hf O O O O O O Hf Hf Hf O Hf O Hf Hf O Hf O O O O Hf O O O Hf Hf O O Hf O O O Hf O O Hf O O O Hf O O O O O O Eu Eu Zr O Zr O O Zr O O O Eu O Zr O O O Eu O", "tags": "1110100111100111100000000110110111001101000010001111101001101001000010112221222212112121221121211111221121111122211211221122122112221211122212211111111111111111111111", "positions_angstrom": [[9.909, 7.424, 11.944], [0.333, 8.316, 10.972], [5.965, 6.132, 9.042], [5.727, 4.44, 7.221], [2.698, 9.569, 12.609], [9.86, 3.636, 5.821], [4.069, 10.345, 7.559], [7.426, 8.098, 10.318], [0.39, 2.891, 13.572], [6.868, 3.761, 9.558], [9.527, 8.068, 14.438], [3.89, 1.062, 5.217], [5.192, 7.603, 6.005], [4.002, 1.429, 10.907], [1.005, 4.674, 9.813], [3.208, 5.795, 9.073], [1.605, 6.031, 9.173], [2.062, 2.992, 5.57], [9.553, 6.292, 5.979], [6.739, 4.906, 8.378], [4.602, 10.347, 6.014], [10.162, 10.208, 6.447], [0.714, 2.523, 7.757], [4.682, 3.587, 5.133], [3.867, 2.398, 7.476], [6.694, 3.988, 13.772], [9.776, 9.28, 10.172], [0.279, 1.008, 5.649], [8.79, 2.11, 8.872], [8.51, 8.641, 9.295], [3.622, 2.554, 5.856], [1.24, 7.326, 10.085], [2.689, 0.989, 16.508], [7.018, 5.536, 14.246], [6.201, 0.14, 6.182], [4.479, 6.776, 8.849], [8.786, 7.771, 13.06], [0.464, 1.985, 10.216], [4.22, 1.172, 8.501], [3.019, 1.523, 9.62], [7.399, 4.626, 5.245], [4.439, 8.884, 5.307], [8.222, 4.952, 7.692], [5.248, 6.187, 5.21], [5.264, 0.933, 9.817], [1.017, 6.368, 7.686], [5.783, 4.693, 5.628], [9.318, 7.638, 8.314], [7.916, 9.17, 12.692], [0.314, 3.554, 10.738], [2.305, 10.178, 14.075], [1.788, 0.787, 15.148], [2.787, 2.654, 18.733], [8.778, 4.847, 6.145], [3.67, 0.09, 11.769], [7.301, 9.563, 6.684], [8.658, 9.953, 5.906], [0.97, 3.539, 12.209], [7.822, 6.451, 13.174], [10.303, 7.266, 7.07], [7.698, 1.742, 11.267], [10.142, 0.188, 8.001], [4.367, 7.405, 7.375], [8.087, 2.852, 10.146], [7.586, 9.566, 8.287], [0.325, 8.695, 6.416], [10.347, 1.604, 8.768], [0.586, 2.57, 6.141], [9.216, 3.85, 10.796], [6.732, 8.081, 6.282], [1.335, 9.289, 11.811], [4.429, 7.982, 9.914], [9.126, 9.62, 21.774], [5.627, 6.898, 21.974], [2.128, 8.372, 23.359], [7.334, 0.442, 20.156], [3.869, 1.976, 23.783], [0.374, 0.535, 22.253], [5.62, 4.368, 21.777], [0.374, 5.784, 22.26], [7.784, 5.487, 15.703], [5.629, 8.371, 23.364], [3.864, 5.288, 20.099], [5.574, 6.244, 14.385], [7.375, 0.534, 22.26], [7.834, 0.4, 15.036], [7.373, 1.973, 23.788], [8.793, 3.05, 17.752], [0.377, 9.667, 23.726], [2.125, 6.897, 21.972], [5.862, 0.328, 17.892], [9.096, 4.213, 19.682], [2.124, 1.648, 21.967], [0.348, 5.566, 20.161], [9.121, 3.12, 23.364], [3.709, 6.677, 18.349], [7.445, 3.069, 19.996], [3.715, 8.319, 12.757], [7.38, 1.722, 18.519], [4.255, 2.622, 11.94], [2.121, 3.12, 23.361], [7.38, 9.667, 23.737], [4.612, 9.029, 15.239], [9.455, 8.225, 17.958], [3.877, 7.228, 23.783], [10.74, 3.057, 19.732], [0.355, 6.201, 16.443], [5.798, 4.447, 19.659], [1.954, 4.109, 19.721], [4.048, 2.383, 17.124], [0.374, 1.973, 23.784], [3.875, 5.784, 22.258], [9.126, 6.898, 21.972], [2.106, 9.414, 19.764], [3.959, 7.255, 14.49], [9.124, 1.651, 21.971], [0.394, 6.872, 18.496], [0.313, 8.272, 20.065], [3.879, 9.67, 23.735], [0.378, 7.225, 23.788], [2.507, 5.924, 14.163], [9.112, 9.441, 19.586], [5.632, 9.618, 21.778], [5.625, 1.647, 21.974], [7.39, 5.584, 20.13], [9.128, 8.371, 23.361], [7.374, 5.783, 22.262], [2.064, 5.475, 18.249], [7.283, 8.502, 19.464], [3.874, 0.534, 22.257], [7.365, 4.416, 23.738], [2.131, 9.619, 21.774], [5.66, 2.965, 18.271], [5.621, 3.122, 23.363], [3.618, 3.881, 16.052], [0.637, 0.258, 19.835], [5.622, 9.707, 19.647], [9.116, 4.37, 21.78], [7.379, 7.224, 23.789], [2.122, 4.369, 21.778], [2.08, 5.171, 15.886], [0.367, 4.416, 23.734], [3.87, 4.419, 23.735], [7.109, 8.715, 16.491], [2.052, 8.089, 18.255], [4.31, 8.248, 19.4], [6.064, 0.908, 13.209], [0.51, 1.697, 17.883], [9.258, 9.441, 16.012], [6.008, 10.228, 15.772], [10.317, 4.103, 14.494], [5.277, 2.61, 13.7], [8.971, 0.393, 18.149], [3.435, 6.686, 16.397], [8.108, 0.696, 12.965], [9.778, 1.735, 13.322], [0.825, 3.612, 16.832], [5.201, 1.733, 15.56], [7.405, 6.957, 17.754], [1.7, 2.195, 14.313], [9.592, 4.556, 16.324], [5.525, 5.803, 18.178], [3.803, 0.166, 20.15], [9.193, 5.578, 18.204], [5.703, 9.046, 11.154], [0.381, 0.453, 15.868]]}, "run_times": ["melt and quench of 2 cells with the learned potential PET-MAD, 64 runs (166 atoms): 3,130 to 5,239 s each on 4 vCPUs (AMD EPYC, Intel Xeon).", "r²SCAN relaxation in VASP, 128 runs (166 atoms): 823 to 12,157 s each on 16 vCPUs (AMD EPYC, Intel Xeon).", "HSE06 single point in VASP, 4 runs (166 atoms): 1,653 to 2,322 s each on 16 vCPUs (AMD EPYC, Intel Xeon)."]}